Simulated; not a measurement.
{"film": "amorphous In–Ga oxide (In:Ga = 1:5)", "defect": "two H in an oxygen vacancy", "method": "Plane-wave PAW DFT in VASP 6.6.1, with the potentials In_d, Ga_d_GW, Zn, O and H, at 450 eV, in a periodic amorphous cell of about 72 metal atoms, made self-consistent at the one k-point (¼, ¼, ¼). Each run begins with a rough one in PBEsol, which in a charged cell gives a BRMIX warning, as it starts from neutral atoms. Every run is a single point at a structure that r²SCAN relaxed in our DFT code, in a cell that a learned potential had quenched. A defect's structure is a minimum from a search about one site. It needn't be the lowest there, nor its charge the stable one. The cell has one defect for about 100 O, and a uniform background cancels any charge. Its O are matched to the perfect film's by the least movement, which also names any vacant site, and a distance from the defect is from the nearest of that site and its H. r²SCAN and LAK are meta-GGAs, and HSE06 is a screened hybrid. A shift is a core electron's binding energy, as XPS sees it, less its element's mean in the perfect cell. An initial-state shift has no hole, and is that of the depth of r²SCAN's 1s level, for the metals too. A shift with the hole comes from the cost in total energy of taking an electron from one atom's O 1s, In 3d, Ga 2p or Zn 2p shell and out of the cell, while the valence electrons relax, without spin, and the atoms and the other core electrons are held. That cost less the 1s level's depth is set against its mean over eight O, or two atoms of that metal, drawn at random from the perfect cell, and the difference is added to the initial-state shift. A defect's cell is aligned with the perfect one on the levels of the half of the atoms that lie furthest from the defect. The atoms described are any hydroxyl's O, the nearest metal to any H on metal and, where electrons are trapped, the nearby metal or pair of metals whose spheres gain most s electrons in r²SCAN. Beside an H, those must also match the metals that hold the electrons in our DFT code. If that leaves no O or no metal, the most changed one is added, which is that within 4 Å whose 1s level the defect moves most, up or down. In, Ga and Zn count as bonded to O within 2.65, 2.35 and 2.5 Å, and to H within 2.45, 2.2 and 2.25, and H to O within 1.3.", "film's_making": "The film is modelled by 8 cubic, periodic and stoichiometric cells of 180 atoms, with no surface and no hydrogen of their own. A learned potential cooled each from a melt, at 10 K/ps from 1,900 to 700 K, at no pressure. r²SCAN relaxed the cells to zero pressure, though a cube keeps a shear stress of about 1 GPa, and aged them: it put a vacancy (neutral, and +2) or a proton at each O, or a hydride beside each metal atom, relaxed, undid that and relaxed again, and kept any form that was over 0.04 eV lower with no O–O or metal–metal bond. A wider search can still find lower ones. A sputtered or ALD film isn't made so, and its structure may differ.", "known_errors": "An initial-state shift can have the wrong sign beside a defect: in our first 450 or so defects, r²SCAN's hole added 0.4 to 1.0 eV at a hydroxyl, and took 0.3 to 1.0 eV from a metal with trapped electrons, 0.2 ± 0.1 from a hydride's metal and 0.1 ± 0.2 from an O beside a vacancy. Beside a charged defect that was alone, with no free carriers, the shifts would be roughly 0.2 eV higher for each positive charge and lower for each negative one, which can be 100% of them, and that isn't added. The few drawn atoms leave the zero of the shifts with a hole unsure by about 0.04 eV, or 8% of a shift of 0.5 eV. In five defects' cells, a cutoff of 600 eV or four k-points moved r²SCAN's shifts by at most 0.01 eV, or 2% of their mean size. Between gases, such shifts were within about 5% of those of PySCF with all electrons, though each metal had only two or three gases. No larger cell was tried, and no second code has repeated a film.", "lab_check": "Against hydroxyls' measured O 1s shifts in eight crystalline hydroxides and oxyhydroxides, r²SCAN's were 14% (0.16 eV) off on average, mostly too small, which passes our bar of 25%. LAK's and HSE06's were 12% off. In amorphous InGaZnO₄, ZnGa₂O₄ and ZnAl₂O₄, seven separations of O 1s from a metal's line, less the same in that metal's own oxide, were 92% (0.23 eV) off in r²SCAN, which misses that bar, though the sources themselves scatter by 0.1 to 0.3 eV. The shifts of metal–metal bonds in GaSe and InSe had the right sign and were 33% too small, but are too few for a test. No shift at a vacancy or a hydride was checked.", "series": "XPS shifts: pairs of H in oxygen vacancies in amorphous In–Ga oxide (In:Ga = 1:5)", "cell": {"name": "cell 6, site 101", "atoms_with_no_defect": "In12 Ga60 O108", "side_Å": 13.13, "film's_density_g/cm³": 5.5}, "charge": "+2", "hydrogen_is": "one H on metal and a hydroxyl", "metals_about_the_vacant_site_in_the_perfect_film": "InGa2", "atoms_within_4_Å_of_the_defect_or_described_below,_by_their_numbers_in_this_cell,_xyz_in_Å": "the vacant site: 0.17 0.13 -0.47; H 179: 0.00 0.00 0.00; H 180: -1.19 1.69 1.20; O 121: -0.42 1.84 1.84; O 75: -2.27 1.45 0.03; Ga 34: 0.84 0.56 1.27; Ga 24: 0.30 -1.61 -0.87; O 108: 1.71 -0.80 -1.68; Ga 37: -0.20 3.68 2.25; In 9: 0.74 0.90 -2.83; Ga 55: -2.89 3.35 0.10; O 92: -1.59 4.35 1.24; O 132: 0.68 -2.57 0.60; O 157: -3.78 2.55 1.68; O 86: 1.27 -0.67 2.52; O 91: 0.96 2.70 -1.54; O 136: 2.31 1.63 0.83; Ga 67: -3.98 0.77 0.87; O 142: -1.22 -2.34 -1.41; Ga 71: -2.40 1.31 -1.86; O 145: -1.02 1.98 -2.82; O 130: -1.72 -1.46 2.35; Ga 22: -0.78 -2.91 1.69; O 162: 0.09 -0.87 -3.86; O 144: -2.58 -0.36 -2.68; Ga 58: 1.96 3.24 -0.13; O 107: 1.44 4.15 1.44; Ga 26: 3.36 -1.54 -1.16; O 128: 3.40 -1.34 0.67; Ga 41: -2.99 -1.69 -1.46; O 85: -1.93 4.35 -1.32; O 152: -0.22 4.02 4.04; O 73: -3.69 -0.98 0.04; In 5: 2.29 -2.51 2.06; O 137: -3.81 2.45 -1.69; O 177: -4.45 -0.30 2.36", "atoms": [{"line": "O 1s of atom 121", "is": "a hydroxyl's O", "neighbours_(and_how_many_O_each_metal_has)": "Ga at 1.88 Å (3 O), Ga at 1.90 Å (4 O); H at 1.013 Å", "from_the_defect_Å": 1.01, "in_the_perfect_film": "Ga at 1.78 Å (4 O), Ga at 1.78 Å (4 O)", "moved_from_there_Å": 0.34, "initial-state_shift_in_r²SCAN_eV": 0.97, "of_which_the_change_from_the_perfect_film_eV": 2.27, "shift_with_the_hole_eV": {"r²SCAN": 1.52, "LAK": 1.62, "HSE06": 1.55}}, {"line": "Ga 2p of atom 34", "is": "the nearest metal to an H on metal", "neighbours": "O at 1.81, 1.87 and 1.88 Å; H at 1.62 Å; nearest metal Ga at 3.09 Å", "from_the_defect_Å": 1.62, "in_the_perfect_film": "O at 1.78, 1.85, 1.87 and 1.95 Å; nearest metal Ga at 3.17 Å", "moved_from_there_Å": 0.16, "initial-state_shift_in_r²SCAN_eV": 0.75, "of_which_the_change_from_the_perfect_film_eV": 1.2, "shift_with_the_hole_eV": {"r²SCAN": 0.56, "LAK": 0.59, "HSE06": 0.58}}], "other_atoms_within_4_Å": {"columns": "the atom (and its neighbours), its distance from the defect in Å, its initial-state shift in r²SCAN, and the change in that from the perfect film, in eV", "rows": ["O 75 (Ga3) 1.62 -0.09 0.57", "Ga 24 (3 O and 1 H, was 4 O) 1.79 0.54 1.03", "O 108 (InGa2) 2.17 0.43 0.82", "Ga 37 (4 O) 2.46 0.27 0.77", "In 9 (5 O, was 6 O) 2.55 0.28 0.42", "Ga 55 (6 O, was 5 O) 2.62 -0.23 0.23", "O 92 (Ga3) 2.70 0.06 0.14", "O 132 (InGa2) 2.72 -0.06 0.29", "O 157 (Ga3) 2.77 -0.40 0.22", "O 86 (In2Ga) 2.90 0.13 0.43", "O 91 (InGa2) 2.90 -0.05 0.28", "O 136 (Ga3) 2.93 0.77 0.49", "Ga 67 (5 O) 2.95 -0.26 0.22", "O 142 (Ga3) 2.98 -0.15 0.30", "Ga 71 (4 O) 3.16 -0.26 0.47", "O 145 (InGa2) 3.22 -0.31 0.44", "O 130 (InGa2) 3.26 0.13 0.06", "Ga 22 (4 O) 3.46 -0.03 0.10", "O 162 (In2Ga) 3.54 -0.20 0.24", "O 144 (Ga3) 3.56 0.44 0.17", "Ga 58 (4 O) 3.61 0.19 0.23", "O 107 (Ga3) 3.62 0.41 0.23", "Ga 26 (4 O) 3.67 0.10 0.39", "O 128 (InGa2) 3.72 0.21 0.14", "Ga 41 (4 O) 3.73 -0.08 0.13", "O 85 (Ga3) 3.74 -0.65 0.09", "O 152 (InGa2) 3.79 0.05 0.26", "O 73 (InGa2) 3.82 -0.34 0.12", "In 5 (6 O) 3.98 0.39 0.22", "O 137 (Ga3, was Ga2) 3.98 -0.84 0.65", "O 177 (InGa2) 3.99 -0.18 0.05"]}, "initial-state_shifts_in_r²SCAN_of_the_cell's_106_O_other_than_a_hydroxyl's": {"mean_change_from_the_perfect_film_of_the_20_within_4_Å_eV": 0.3, "greatest_eV": {"here": 0.96, "at_the_same_sites_in_the_perfect_film": 0.89}, "number_over_+0.8_eV": {"here": 2, "at_the_same_sites_in_the_perfect_film": 1}}, "rough_addition_to_the_shifts_beside_the_defect_if_it_were_alone,_with_no_background_or_free_carriers,_as_a_point_charge_in_the_film's_calculated_static_permittivity_eV": 0.44, "mean_seconds_for_one_hole_on_16_vCPUs,_with_the_last_two_starting_from_r²SCAN's_orbitals": {"the start in PBEsol": 267, "r²SCAN": 376, "LAK": 414, "HSE06": 2405}, "run_times": ["r²SCAN ground state, with core levels and field gradients, in VASP, 2 runs (180 to 181 atoms): 723 to 748 s each on 16 vCPUs (AMD EPYC, Intel Xeon).", "single points with a core hole in r²SCAN, then LAK, then HSE06, in VASP, 2 runs (181 atoms): 2,740 to 4,188 s each on 16 vCPUs (AMD EPYC, Intel Xeon).", "LAK ground state, with core levels and field gradients, in VASP (181 atoms): 719 s on 16 vCPUs (Intel Xeon).", "HSE06 ground state, with core levels and field gradients, in VASP (181 atoms): 2,899 s on 16 vCPUs (AMD EPYC)."]}